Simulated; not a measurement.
{"formula": "GaRhSe3", "space_group": "Pnma", "property": "lattice thermal conductivity", "of": {"temperature_K": 600}, "method": {"name": "the phonons' Boltzmann equation with three-phonon, four-phonon and isotope scattering, and wave-like tunnelling between branches, on forces from r²SCAN+rVV10", "program": "The DFT code, phono3py 4.13 and FourPhonon 1.3, with our own scripts for the force constants", "known_error": "In our test of r²SCAN near 300 K on 44 crystals that are bonded in three dimensions, it lay typically 13% above single crystals' measured values and 50% above polycrystals', and one in ten was off by a factor of 2."}, "notes": ["The crystal is taken as perfectly ordered, and any mixing of its elements on one kind of site, as in a solid solution, would usually lower the conductivity, and greatly if their masses differ widely.", "The conductivity is a mean over directions, for the perfect lattice as it is at 0 K, whether or not that survives to this temperature.", "The force constants were fitted to the forces in 70 randomly displaced supercells, with Born charges found by perturbation theory with r²SCAN.", "The strongest bonds set the cubic forces' share, which says little of a loosely held atom.", "The carriers' medians are weighted by the heat that each mode carries, and that of the free path needn't be the product of the other two. These medians follow whichever modes still carry the heat, so more scattering can raise them.", "The carriers' speed along a direction is only its part that way, and the figures that name no direction are of the mean.", "Branches are counted from the lowest at each wavevector.", "The phonons' mesh has 325 wavevectors, and a listed mode's share of the heat is that of all its equivalent wavevectors together. The modes nearest Γ also stand for the longer waves that the mesh misses, so their shares, and those of the lowest frequencies, depend on the mesh.", "Tunnelling between branches is in the conductivity, and is left out of the shares of the heat and of the medians.", "An element's sites are numbered in the order in which the structure lists them.", "Wavevectors q are in the reciprocal axes of the conventional cell.", "The remaining notes are on the crystal's structure and ground state.", "The gap in r²SCAN+rVV10 is typically 20 to 30% too narrow, by our tests."], "structure": {"cell": {"a": 10.032, "b": 3.766, "c": 12.448}, "sites": [["Ga", "4c", 0.236, 0.25, 0.2031], ["Rh", "4c", 0.407, 0.25, 0.8916], ["Se", "4c", 0.2617, 0.25, 0.3938], ["Se", "4c", 0.4123, 0.25, 0.6867], ["Se", "4c", 0.4323, 0.25, 0.0902]], "relaxed_in": "r²SCAN+rVV10", "starting_structure": "a calculated one from the Alexandria database"}, "values": {"conductivity_W_per_m_K": 4.9, "conductivity_by_axis_W_per_m_K": {"a": 2.3, "b": 10, "c": 2.5}, "isotopically_pure_conductivity_W_per_m_K": 5.0, "conductivity_in_100_nm_grains_W_per_m_K": 3.3, "conductivity_by_axis_within_one_100_nm_grain_W_per_m_K": {"a": 1.3, "b": 7.1, "c": 1.5}, "frequency_below_which_heat_is_carried_in_100_nm_grains_cm-1": {"50%": 61, "90%": 104}, "percent_of_heat_by_the_lowest_three_branches_in_100_nm_grains": 36, "lattice_thermal_diffusivity_mm2_per_s": 2.9, "isochoric_heat_capacity_MJ_per_m3_K": 1.73, "heat_carriers": {"median_free_path_nm": 33, "median_speed_km_per_s": 1.9, "median_lifetime_ps": 16, "percent_of_heat_capacity_that_carries_half_the_heat": 2.3}, "heat_carriers_along_the_best_direction": {"median_speed_km_per_s": 1.8, "median_lifetime_ps": 13, "percent_of_heat_capacity_that_carries_half_the_heat": 2.4}, "heat_carriers_along_the_worst_direction": {"median_speed_km_per_s": 1.3, "median_lifetime_ps": 40, "percent_of_heat_capacity_that_carries_half_the_heat": 0.26}, "frequency_below_which_heat_is_carried_cm-1": {"50%": 45, "90%": 94}, "percent_of_heat_by_frequency_cm-1": {"0 to 20": 19, "20 to 40": 27, "40 to 60": 16, "60 to 80": 21, "80 to 100": 10, "100 to 120": 5, "over 120": 4}, "percent_of_heat_by_branch": {"1": 20, "2": 17, "3": 8, "4": 13, "5": 6, "6": 5, "7 to 60": 30}, "modes_that_carry_the_most_heat": [{"branch": 4, "at": "q = (0, 1/13, 0)", "equivalent_wavevectors": 2, "frequency_cm-1": 31, "speed_km_per_s": 4.4, "lifetime_ps": 53, "percent_of_heat": 2.6}, {"branch": 4, "at": "q = (0, 1/13, 1/5)", "equivalent_wavevectors": 4, "frequency_cm-1": 34, "speed_km_per_s": 4.0, "lifetime_ps": 33, "percent_of_heat": 2.0}, {"branch": 2, "at": "q = (0, 0, 1/5)", "equivalent_wavevectors": 2, "frequency_cm-1": 12, "speed_km_per_s": 2.1, "lifetime_ps": 240, "percent_of_heat": 1.8}, {"branch": 1, "at": "q = (1/5, 1/13, 1/5)", "equivalent_wavevectors": 8, "frequency_cm-1": 16, "speed_km_per_s": 1.7, "lifetime_ps": 76, "percent_of_heat": 1.6}, {"branch": 2, "at": "q = (1/5, 0, 0)", "equivalent_wavevectors": 2, "frequency_cm-1": 14, "speed_km_per_s": 2.1, "lifetime_ps": 140, "percent_of_heat": 1.5}, {"branch": 1, "at": "q = (0, 0, 1/5)", "equivalent_wavevectors": 2, "frequency_cm-1": 9, "speed_km_per_s": 1.7, "lifetime_ps": 290, "percent_of_heat": 1.5}, {"branch": 4, "at": "q = (1/5, 1/13, 1/5)", "equivalent_wavevectors": 8, "frequency_cm-1": 38, "speed_km_per_s": 3.1, "lifetime_ps": 23, "percent_of_heat": 1.5}, {"branch": 4, "at": "q = (1/5, 1/13, 0)", "equivalent_wavevectors": 4, "frequency_cm-1": 36, "speed_km_per_s": 3.7, "lifetime_ps": 27, "percent_of_heat": 1.5}], "heat_capacity_weighted_anharmonic_linewidth_percent_of_frequency": 1.4, "cubic_forces_at_classical_thermal_displacements_percent_of_harmonic": 22, "four_phonon_percent_of_heat_carrying_phonons_scattering": 10, "tunnelling_percent_of_conductivity": 3}, "ground_state": {"method": "r²SCAN+rVV10", "program": "dft", "energy_above_hull_meV_per_atom": 9, "magnetic_order": "none"}, "notes_on_the_results": {"notes": ["The conductivity would be 13% higher without four-phonon scattering, and 6% lower in the relaxation-time approximation.", "Our own correction for the longest sound waves, which phono3py's mesh samples poorly, gives 10% of the conductivity.", "The grains' walls are taken to scatter every phonon. The conductivity in grains includes 0.13 W/(m K) of tunnelling, which was calculated again with the walls' scattering added to the modes' widths. The values by axis within one grain include tunnelling.", "By the fitted force constants, the lowest optical mode at Γ is 22 cm⁻¹, with 57% of its kinetic energy on Se (28% on Se2 and 22% on Se1), 30% on Ga and 12% on Rh; and the lowest mode of the waves that double the cell, at q = (1/2, 0, 1/2), is 22 cm⁻¹, with 59% of its kinetic energy on Se (23% on Se3 and 18% on Se1), 29% on Rh and 13% on Ga. Under 40 cm⁻¹ the fit can be off by tens of cm⁻¹, and can hide a weak instability. A mode can be low because its atoms are heavy, so these shares needn't show which atom is held most loosely.", "A separate calculation of its harmonic spectrum, by frozen waves, found no imaginary mode at its own wavevectors."]}, "run_times": {"this_property": ["Drawing of randomly displaced supercells: 1 s on 4 vCPUs (AMD EPYC).", "r²SCAN+rVV10 single point, 74 runs: from 13 s (60 atoms, 2×2×2 k-mesh) to 3.1 min (100 atoms, 12 k-points) on 16 vCPUs, summing to 70 min.", "r²SCAN DFPT permittivity and Born charges with their ground state (20 atoms, 60 k-points, further k-points of its own for the field's response): 2.8 min on 16 vCPUs (Intel Xeon).", "phono3py and FourPhonon, phonon Boltzmann transport with three-phonon scattering and randomly sampled four-phonon processes, after a fit of force constants to given forces (20 atoms, 325 three-phonon q-points): 2.8 min on 16 vCPUs (AMD EPYC).", "Together these used 20 vCPU-hours."]}}